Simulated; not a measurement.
{"formula": "C12H6F2N2O2", "space_group": "P-1", "property": "relaxed structure and formation energy", "method": {"name": "r²SCAN+rVV10", "program": "dft", "known_error": "On molecular and organic crystals with hydrogen in our tests, none with a Hubbard U, it put 14 formation energies 0.1 eV per atom below their measured enthalpies, and made volumes 5% too small, on average. Its competing phases and elements may have used any of our builds. Put on one zero, their energies agreed within 0.13 meV per atom in nine of ten, but about one magnetic run in fifty ended in another state."}, "notes": ["The hull is built from a list of measured and predicted phases of these elements, in the same method. Most of those were relaxed by a learned potential and then loosely by DFT, which in a few left the potential's cell as it was.", "The formation energy leaves out zero-point energy, which matters with so much hydrogen, and in our tests those of compounds rich in N–H bonds lay 0.06 to 0.19 eV per atom below their measured enthalpies.", "The cohesive energy is relative to free atoms, and not to free molecules.", "An organic compound can lie far above the hull and still keep, since its bonds change only over high barriers.", "The groups are judged by their atoms' distances, and leave out bonds to metals.", "A label such as C1 counts that element's sites, in the structure's order.", "The formation energy is relative to graphite, H₂ molecules, O₂ molecules, N₂ molecules and F₂ molecules.", "Our list of phases has no other structure of this formula, so none was compared.", "In a crystal of molecules, the gap in r²SCAN+rVV10 was typically 35 to 45% narrower than by G₀W₀ in our tests."], "values": {"formation_energy_eV_per_atom": -0.276, "energy_above_hull_meV_per_atom": 323, "cohesive_energy_eV_per_atom": 5.43, "band_gap_eV": 3.08, "gap_is_direct": false, "least_direct_gap_eV": 3.19, "density_g_per_cm3": 1.71, "volume_Å3_per_atom": 10.06, "magnetic_order": "none", "covalent_groups_of_non_metals_per_formula_unit": {"C12H6F2N2O2": 1}, "dimensions_of_bonding": 0, "is_polar": false, "nearest_neighbours_Å": {"H–N": 1.02, "C–H": 1.08, "C–N": 1.16, "C–F": 1.34, "C–C": 1.37, "C–O": 1.38}, "neighbours": {"C1 and C7": "2 C at 1.37 to 1.39 Å and 1 O at 1.38 to 1.39 Å", "C2, C4 and C8": "3 C at 1.38 to 1.45 Å", "C3": "1 N at 1.16 Å and 1 C at 1.40 Å (N–C–C 179°)", "C5, C6 and C9": "1 H at 1.08 Å and 2 C at 1.37 to 1.41 Å (C–C–C 115 to 123°)", "C10 and C11": "1 H at 1.08 Å, 1 N at 1.35 to 1.37 Å and 1 C at 1.38 to 1.39 Å (N–C–C 108 to 109°)", "C12": "2 F at 1.34 and 1.35 Å and 2 O at 1.38 Å", "H1, H2, H3, H4 and H5": "1 C at 1.08 Å", "H6": "1 N at 1.02 Å, facing 1 N at 1.91 Å (N–H···N 169°)", "O1 and O2": "2 C at 1.38 to 1.39 Å (106° apart)", "N1": "1 C at 1.16 Å", "N2": "1 H at 1.02 Å and 2 C at 1.35 and 1.37 Å (C–N–C 111°)", "F1 and F2": "1 C at 1.34 to 1.35 Å"}, "lowest_mixture_of_other_formulas": [{"formula": "C", "share_of_atoms": 0.438}, {"formula": "NH4HF2", "space_group": "Pmna", "share_of_atoms": 0.333, "formation_energy_eV_per_atom": -1.183, "structure_is_from": "the Materials Project"}, {"formula": "C3H3O3N3", "space_group": "C2/c", "share_of_atoms": 0.167, "formation_energy_eV_per_atom": -0.711, "structure_is_from": "the Materials Project"}, {"formula": "CO2", "space_group": "Pa-3", "share_of_atoms": 0.062, "formation_energy_eV_per_atom": -1.384, "structure_is_from": "the Materials Project"}], "energy_above_that_mixture_meV_per_atom": 323}, "measured": ["Measured at an unlisted temperature: a = 7.573 Å, b = 7.811 Å, c = 8.979 Å, α = 93.58°, β = 94.65° and γ = 97.47° (Meng et al., Acta Crystallographica E, 2012; COD 2233329). The relaxed volume is 7.8% smaller. In the measured cell, the relaxed fractional coordinates put every atom but H within 0.14 Å of its measured place, and every H within 0.28 Å. A measured place of H is often rough, above all where it was found with X-rays, which hardly see H and put it too near the atom that it is bonded to.", "Measured: volume 10.90 Å³/atom (293 K, diffraction)."], "structure": {"cell": {"a": 7.443, "b": 7.358, "c": 8.911, "alpha": 94.96, "beta": 93.92, "gamma": 95.36}, "sites": [["C", "2i", 0.0609, 0.1353, 0.2703], ["C", "2i", 0.0633, 0.2467, 0.0205], ["C", "2i", 0.0933, 0.6122, 0.2901], ["C", "2i", 0.0869, 0.3702, 0.757], ["C", "2i", 0.1242, 0.8864, 0.7296], ["C", "2i", 0.1273, 0.7781, 0.981], ["C", "2i", 0.1501, 0.1976, 0.1512], ["C", "2i", 0.1608, 0.3131, 0.8973], ["C", "2i", 0.2167, 0.842, 0.8615], ["C", "2i", 0.2304, 0.4177, 0.6718], ["C", "2i", 0.3463, 0.3299, 0.888], ["C", "2i", 0.3552, 0.1363, 0.327], ["H", "2i", 0.1926, 0.9371, 0.6361], ["H", "2i", 0.2073, 0.7468, 0.0796], ["H", "2i", 0.231, 0.4693, 0.5623], ["H", "2i", 0.363, 0.86, 0.8713], ["H", "2i", 0.4532, 0.3004, 0.9669], ["H", "2i", 0.5109, 0.4095, 0.7153], ["O", "2i", 0.1884, 0.0999, 0.3821], ["O", "2i", 0.3344, 0.2021, 0.1865], ["N", "2i", 0.2419, 0.595, 0.3299], ["N", "2i", 0.384, 0.3922, 0.7525], ["F", "2i", 0.4417, 0.9831, 0.3161], ["F", "2i", 0.4622, 0.2579, 0.4221]], "relaxed_in": "r²SCAN+rVV10", "before_relaxation": {"source": "a measured one from the Crystallography Open Database", "space_group": "P-1", "cell": {"a": 7.573, "b": 7.811, "c": 8.979, "alpha": 93.58, "beta": 94.65, "gamma": 97.47}, "sites": [["C", "2i", 0.068, 0.1305, 0.2663], ["C", "2i", 0.0715, 0.2442, 0.0214], ["C", "2i", 0.0831, 0.6076, 0.2856], ["C", "2i", 0.0963, 0.3705, 0.7598], ["C", "2i", 0.1137, 0.8869, 0.7323], ["C", "2i", 0.1158, 0.7746, 0.9778], ["C", "2i", 0.1551, 0.1918, 0.1488], ["C", "2i", 0.1679, 0.3093, 0.8966], ["C", "2i", 0.2036, 0.8374, 0.8593], ["C", "2i", 0.2365, 0.4151, 0.6754], ["C", "2i", 0.3488, 0.3223, 0.8852], ["C", "2i", 0.3564, 0.1277, 0.3215], ["H", "2i", 0.1723, 0.9288, 0.6522], ["H", "2i", 0.1833, 0.7434, 0.0605], ["H", "2i", 0.2281, 0.4581, 0.5812], ["H", "2i", 0.3277, 0.8466, 0.8652], ["H", "2i", 0.4323, 0.2921, 0.9572], ["H", "2i", 0.4958, 0.401, 0.72], ["O", "2i", 0.193, 0.0902, 0.3764], ["O", "2i", 0.3382, 0.1918, 0.183], ["N", "2i", 0.2273, 0.5885, 0.3219], ["N", "2i", 0.3869, 0.386, 0.7524], ["F", "2i", 0.4375, 0.9867, 0.3129], ["F", "2i", 0.4636, 0.2416, 0.4158]]}}, "notes_on_the_results": {"notes": ["DFT reaches this structure both by itself and after a learned potential has taken the relaxation's first steps. No distortion of lower symmetry was looked for, except any that an order of spins or orbitals brings, so the crystal may be unstable against one.", "Its volume ends 8% smaller than in the measured structure from which it began. The calculation leaves out thermal and zero-point expansion.", "The strongest bonds, judged by their lengths, form separate C₁₂H₆O₂N₂F₂ groups, and the shortest contact between those is H–N at 1.91 Å. Between atoms other than H it is N–N at 2.92 Å.", "No moments survive from a start with parallel spins.", "The band gap is indirect, from the zone-boundary point k = (0.5, −0.5, 0.5) to the zone-boundary point k = (0, 0, 0.5). The least direct gap lies at a point near k = (0.34, −0.44, 0.33). Here k is in the reciprocal axes of the conventional cell."]}, "run_times": {"relaxation_and_ground_state": ["The learned potential PET-MAD, first guess at the structure, which DFT may not use (48 atoms): 43 s on 4 vCPUs (AMD EPYC).", "r²SCAN+rVV10 single point, 2 runs (48 atoms, 3×3×3 k-mesh, spin-polarised): 12 to 13 s each on 16 vCPUs (AMD EPYC).", "r²SCAN+rVV10 relaxation, 5 runs (48 atoms): from 8 s (18 k-points, 2 steps) to 48 s (3×3×3 k-mesh, 14 steps) on 16 vCPUs (AMD EPYC), summing to 1.8 min.", "r²SCAN+rVV10 single point with band energies, 2 runs (48 atoms, 3×3×3 k-mesh): 13 s (bands at 44 k-points) and 24 s (bands at 108 k-points) on 16 vCPUs (AMD EPYC).", "Together these used 48 vCPU-minutes."]}}